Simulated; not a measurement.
{"formula": "K4(O2)6Br", "space_group": "Im-3", "property": "band gap", "method": {"name": "HSE06, without phonons or spin–orbit coupling", "program": "dft", "known_error": "We have no test on such magnets, and in our tests on 44 magnetic insulators of 3d metals HSE06 missed the measured gap by 0.7 eV on average."}, "notes": ["The least direct gap is taken within one spin.", "The remaining notes are on the crystal's structure and ground state.", "r²SCAN can choose the wrong magnetic order, or give one to a crystal that really has none."], "caution": "Some of these results are doubtful; see the notes after them.", "structure": {"cell": {"a": 8.397}, "sites": [["K", "8c", 0.25, 0.25, 0.25], ["Br", "2a", 0, 0, 0], ["O", "24g", 0, 0.1212, 0.4249]], "relaxed_in": "r²SCAN", "starting_structure": "a calculated one from the Alexandria database"}, "values": {"band_gap_eV": 1.46, "gap_type": "indirect", "valence_top_at": "H", "conduction_bottom_at": "Γ", "least_direct_gap_eV": 1.54, "least_direct_gap_at": "Γ", "sizes_of_the_largest_moments_within_atomic_spheres_μB": {"O": 0.46}}, "ground_state": {"method": "r²SCAN", "program": "dft", "energy_above_hull_meV_per_atom": 39, "band_gap_eV": 0.62, "magnetic_order": "ferrimagnetic", "kind_of_order_is_decided_in_this_method": false}, "notes_on_the_results": {"notes": ["Both edges belong to the minority spin.", "HSE06's run for the gap ends with other moments than the ground state's: the net moment per formula unit goes from 1.00 to 3.00 μB.", "The remaining notes are on the crystal's structure and ground state.", "The magnetic order is undecided, since the lowest states are too close to rank with confidence.", "The gap depends on the order: in r²SCAN and on the same k-points, another state, with opposed spins and no net moment, has a gap that is 0.30 eV wider."]}, "run_times": {"this_property": ["HSE06 single point with band energies (17 atoms, 3×3×3 k-mesh, bands at 5 k-points, spin-polarised): 56 s on 16 vCPUs (Intel Xeon)."]}}